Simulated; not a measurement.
{"formula": "AgGaS2", "space_group": "I-42d", "property": "point defect", "of": {"defect": "Ag on Ga's site"}, "method": {"name": "r²SCAN supercell at one k-point, searched from several starting structures in PBEsol, corrected for its size, and set against HSE06's band edges", "program": "VASP 6.6.1, with our DFT code for the band edges and the permittivity, and pydefect 0.10.1 for the correction", "known_error": "This sort of defect wasn't checked systematically, but donors' levels deeper than 0.1 eV were 0.4 eV from measured ones on average, and anion vacancies' 0.6 eV; formation energies were 0.5 eV off for Schottky and Frenkel pairs, nearly all in halides, and a like calculation of neutral oxygen vacancies was 0.8 eV off."}, "notes": ["Charges from +4 to −4 were calculated, in a supercell of 48 atoms whose images lie 10.5 Å apart. There, at one mean-value k-point, away from Γ, VASP relaxed 26 defect structures with PBEsol, and then, with r²SCAN, the best at each charge that the defect held. A relaxation stops, often at its first step in the second functional, once it is predicted to gain under 4 meV more in the first or 8 meV in the second, and that gain is counted. One that runs out of steps may have up to 50 meV left. The size correction (after Kumagai and Oba) uses a static permittivity of 9.0 to 9.1 by axis.", "Where Ag has a partly filled d or f shell, its levels are less sure, since r²SCAN misplaces such a shell.", "Each charge's spin was chosen in PBEsol, at a k-point that splits degenerate levels, so a higher one may be the true one. Only the nearest neighbours are listed, so longer bonds may be left out.", "The remaining notes are on the crystal's structure and ground state.", "r²SCAN puts Cu's and Ag's filled d levels too high, so such a compound's gap is typically 0.6 to 1.1 eV too narrow, and can close."], "caution": "Some of these results are doubtful; see the notes after them.", "values": {"host_band_gap_eV": 2.25, "stable_charges": null, "transition_levels": [{"charges": "0/-1", "above_valence_band_eV": null, "below_conduction_band_eV": null}, {"charges": "-1/-2", "above_valence_band_eV": null, "below_conduction_band_eV": null}], "formation_energy_with_fermi_level_at_valence_band_top_eV": {"0": null, "-1": null, "-2": 3.46}, "formation_energy_with_fermi_level_in_mid_gap_eV": null, "growth_for_these_energies": {"favours_the_defect": "most", "chemical_potentials_from_elements_at_0_K_eV": {"Ag": -0.17, "Ga": -2.29}, "in_equilibrium_with": ["solid AgS₂ (structure by analogy)", "solid Ag₂S from the Materials Project"]}, "opposite_growth": {"chemical_potentials_from_elements_at_0_K_eV": {"Ag": 0.0, "Ga": -0.57}, "in_equilibrium_with": ["solid GaS from the Materials Project"], "adds_to_formation_energy_eV": 1.55}, "unpaired_electrons": {"0": 2, "-1": 1, "-2": 0}}, "structure": {"cell": {"a": 5.756, "c": 10.391}, "sites": [["Ag", "4a", 0, 0, 0], ["Ga", "4b", 0, 0, 0.5], ["S", "8d", 0.2893, 0.25, 0.125]], "relaxed_in": "r²SCAN", "starting_structure": "a measured one from the Crystallography Open Database"}, "ground_state": {"method": "r²SCAN", "program": "our DFT code", "energy_above_hull_meV_per_atom": 0, "magnetic_order": "none"}, "notes_on_the_results": {"notes": ["Aligned by the mean electrostatic potential, HSE06's valence-band top lies 0.49 eV below r²SCAN's, and its conduction-band bottom 0.22 eV above r²SCAN's, whose gap is 1.54 eV with the supercell's settings. Unless it is said below, a deep level stays put while those edges move, so its depth changes by that edge's shift.", "It isn't clear whether one of its orbitals shifts with a band edge from r²SCAN to HSE06, which leaves its donor level (between 1.88 and 2.25 eV below the conduction-band bottom) unsettled.", "At a charge of −2, it has 4 S at 2.49 Å, where Ga had 4 S at 2.29 Å. At a charge of −1, with one unpaired electron and 54% of the atoms' spin on one Ag and four S, it has 4 S at 2.45 to 2.50 Å, where Ga had 4 S at 2.29 Å. At a charge of 0, with two unpaired electrons and 49% of the atoms' spin on one Ag and four S, it has 4 S at 2.45 to 2.48 Å, where Ga had 4 S at 2.29 Å.", "The following capture's numbers are only for information, and aren't settled, since the energy of one of its two charges isn't. At a charge of 0 the defect can capture an electron from the conduction-band bottom, which frees 1.37 eV. The atoms then move, by 1.7 amu^½ Å in mass-weighted distance, and give 0.13 eV to phonons, so the emission peaks at 1.24 eV. Of that relaxation, 0.08 eV is the correction for the cell's size, mostly for the ions' polarisation beyond it. The motion and its forces are only those within the cell. They relax too little within the cell for the phonons' energy to be told from noise, but by a classical estimate the band is 0.19 eV wide at half its height at 300 K. As it came, that energy is 29 meV, for a Huang–Rhys factor of 4.4, which is only for information. The two states' parabolas cross 3.0 eV up, which is the classical barrier to capture without light. Any error in HSE06's gap passes into these energies. With so little relaxation the barrier can't be told from noise either. In our tests in GaN, this method's emission peaks were 0.15 to 0.9 eV too low.", "This method gives each carrier all of its band edge's move from r²SCAN to HSE06, or none of it, though a carrier may really take a part. Carriers that several atoms near the defect share are given none, which may leave the calculated state too low at a charge of +1, 0 and −1. Carriers in a wide orbital are given all of it, which raises the calculated state by 1.9 eV at a charge of +4, 2.4 eV at +3, 1.9 eV at +2 and 0.5 eV at +1, and may be too much. So the energy at a charge of +4, +3, +2, +1, 0 or −1 turns on that, and isn't settled. That leaves the list of stable charges and the levels (0/−1) and (−1/−2) unsettled.", "These numbers aren't settled, and are only for information. The charges that came out stable are 0, −1 and −2. With the Fermi level at the valence-band top, the formation energy came out at 4.45 eV at a charge of +4, 3.44 eV at +3, 2.73 eV at +2, 1.28 eV at +1, 1.17 eV at 0 and 2.05 eV at −1. Counted from the valence-band top, the runs put the level (0/−1) at 0.88 eV and the level (−1/−2) at 1.42 eV. In mid-gap the formation energy came out at 0.92 eV.", "With the Fermi level less than 0.52 eV below the conduction-band bottom its energy is below zero, so it would form until it had pushed the Fermi level back."]}, "run_times": {"this_property": ["Our DFT code, r²SCAN single point (8 atoms, 75 k-points): 6 s on 4 vCPUs (AMD EPYC).", "Our DFT code, HSE06 single point with band energies (8 atoms, 75 k-points, bands at 1 k-point): 32 s on 16 vCPUs (AMD EPYC).", "Our DFT code, r²SCAN single point with band energies (8 atoms, 5×5×5 k-mesh, bands at 4 k-points): 8 s on 4 vCPUs (AMD EPYC).", "Our DFT code, r²SCAN DFPT Γ-point phonons, permittivity and Born charges with their ground state (8 atoms, 5×5×5 k-mesh, further k-points of its own for the field's response): 34 s on 16 vCPUs (AMD EPYC).", "pydefect, finite-size charge corrections, 37 runs: 2 to 3 s each on 4 vCPUs, summing to 80 s.", "Its runs, timed or not, include those on the perfect crystal, and any on an element, but not those behind its hull of competing phases."]}}